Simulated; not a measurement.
{"formula": "NaSr3BiO6", "space_group": "R-3c", "property": "band gap", "method": {"name": "HSE06, without phonons or spin–orbit coupling, but for the values that name the coupling", "program": "dft", "known_error": "In our tests on 150 semiconductors to which it gave 1 to 4 eV, HSE06 missed the measured gap by 0.3 eV on average, and was up to about 1 eV too narrow in ionic ones."}, "notes": ["The change that spin–orbit coupling makes to the gap is from HSE06 made self-consistent with it.", "Coordinates of k are in the reciprocal axes of the conventional cell."], "values": {"band_gap_eV": 3.53, "gap_type": "indirect", "valence_top_at": "zone-boundary point k = (0.5, 0.5, 0)", "conduction_bottom_at": "Γ", "least_direct_gap_eV": 3.71, "least_direct_gap_at": "Γ", "band_gap_with_spin_orbit_eV": 3.56, "least_direct_gap_with_spin_orbit_eV": 3.73}, "structure": {"cell": {"a": 9.955, "c": 11.739}, "sites": [["Na", "6a", 0, 0, 0.25], ["Sr", "18e", 0.3501, 0, 0.25], ["Bi", "6b", 0, 0, 0], ["O", "36f", 0.0297, 0.1868, 0.397]], "relaxed_in": "r²SCAN", "starting_structure": "a calculated one from the Materials Project"}, "ground_state": {"method": "r²SCAN", "program": "dft", "energy_above_hull_meV_per_atom": 0, "band_gap_eV": 2.52, "band_gap_with_spin_orbit_eV": 2.55, "magnetic_order": "none"}, "run_times": {"this_property": ["HSE06 single point (22 atoms, 32 k-points): 30 s on 16 vCPUs (AMD EPYC).", "HSE06 single point with band energies (22 atoms, 3×3×3 k-mesh, bands at 1 k-point): 35 s on 16 vCPUs (AMD EPYC).", "HSE06+SOC single point with band energies (22 atoms, 3×3×3 k-mesh, bands at 1 k-point): 3.8 min on 16 vCPUs (AMD EPYC).", "Together these used 78 vCPU-minutes."]}}